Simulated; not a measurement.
{"formula": "Hf2Fe3Ir", "space_group": "R-3m", "property": "magnetic ground state among collinear orders", "method": {"name": "r²SCAN", "program": "dft", "known_error": "On metals of V to Ni other than oxides and halides in our tests, it told rightly whether a magnet has a net moment or is an antiferromagnet in 82 of 96, made strong magnets' net moments 14% too large on average, and gave moments to 13 of 22 that have no magnetic order. Its competing phases and elements may have used any of our builds. Put on one zero, their energies agreed within 0.13 meV per atom in nine of ten, but about one magnetic run in fifty ended in another state."}, "notes": ["The moments are spins alone, and a site's is that within a sphere whose radius is about 0.4 of its atom's shortest bond.", "The values with spin–orbit coupling rest on a further run, with no atom moved and the spins started along c. All the others leave it out.", "Moments that are too large can reverse the polarisation's sign, as they do in iron.", "r²SCAN puts the magnetic metals Cr, Fe and Co too low in energy beside many of their compounds, so one that has been made can seem unstable, most of all where that element is among its competing phases.", "In our tests r²SCAN made most magnetic metals' net moments too large, a few by over half. A weak moment can be several times too large, and even a large one may not be real."], "caution": "Some of these results are doubtful; see the notes after them.", "structure": {"cell": {"a": 4.981, "c": 12.705}, "sites": [["Hf", "6c", 0, 0, 0.3766], ["Fe", "9d", 0.5, 0, 0.5], ["Ir", "3a", 0, 0, 0]], "relaxed_in": "r²SCAN", "starting_structure": "a calculated one from the Alexandria database"}, "values": {"magnetic_order": "ferromagnetic", "kind_of_order_is_decided_in_this_method": true, "net_moment_μB_per_formula_unit": 6.86, "magnetisation_T": 0.88, "site_moments_μB": {"Hf": -0.38, "Fe": 2.68, "Ir": 0.41}, "spin_polarisation_at_fermi_level_percent": -28, "with_spin_orbit": {"sizes_of_spin_moments_μB": {"Hf": 0.39, "Fe": 2.66, "Ir": 0.4}, "net_spin_moment_μB_per_formula_unit": 6.74}, "without_it_on_the_same_k_points": {"sizes_of_spin_moments_μB": {"Hf": 0.4, "Fe": 2.66, "Ir": 0.41}, "net_spin_moment_μB_per_formula_unit": 6.72}, "list_of_orders": [{"order": "parallel spins", "energy_meV_per_magnetic_atom": 0}, {"order": "spins opposed in none of the Fe–Fe pairs at 2.49 Å and half at 4.47 Å", "energy_meV_per_magnetic_atom": 40}, {"order": "spins opposed in none of the Fe–Fe pairs at 2.49 Å and all at 4.47 Å", "energy_meV_per_magnetic_atom": 69}, {"order": "spins opposed in 1/3 of the Fe–Fe pairs at 2.49 Å and 1/3 at 4.47 Å", "energy_meV_per_magnetic_atom": 140}]}, "ground_state": {"method": "r²SCAN", "program": "dft", "energy_above_hull_meV_per_atom": 6}, "notes_on_the_results": {"notes": ["By their coarse meshes of k-points, the list's energies can be several meV off.", "The polarisation is averaged over about 0.1 eV, and is negative since it favours the minority spin.", "The opposed moments on Hf are too small to count in the order's name, and over 0.5 μB they would make it ferrimagnetic.", "This is the lowest state found from 11 collinear starts. The list's distances and energies, per Fe, are from rougher runs with fewer k-points, on the structure relaxed from parallel spins. With the two compared states relaxed and with the full k-points, the best other state of short period (spins opposed in none of the pairs at 2.49 Å and all at 4.47 Å) lies 66 meV per Fe higher. An order that turns over less often, as with two layers up and two down, or unevenly, as with one spin in four, lies closer to parallel spins, at +36 meV per Fe with the full k-points, but isn't counted as the best other state. The list leaves out further states, from +190 up."]}}